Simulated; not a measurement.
{"formula": "NiTeF2", "space_group": "P2/c", "property": "surface energy and work function", "of": {"face": "(0 0 1)", "termination": "F, with NiTe at 1.05 Å beneath it as cut"}, "method": {"name": "r²SCAN+rVV10 on a slab", "program": "dft"}, "notes": ["The cut breaks 8.0 Ni–F (2.09 Å) and 4.0 Te–Te (2.83 Å) bonds per nm², for the two new faces together.", "In r²SCAN+U+rVV10 (U = 2.4 eV on Ni) the crystal is a metal. Here it's relaxed and cut without the U, which our slabs keep only for closed shells, or for magnets with a clear gap. The slab's d or f electrons may still have settled in other orbitals than the crystal's, which isn't checked directly.", "The slab is bare and stoichiometric. A learned potential (PET-OMat) chose its cut and starting positions, from which r²SCAN+rVV10 relaxed it, with its middle held.", "The values leave out spin–orbit coupling.", "The remaining notes are on the crystal's structure and ground state.", "Without a U, r²SCAN+rVV10 can turn an insulating oxide or halide with moments into a metal.", "r²SCAN+rVV10 can give a metal moments that are too large, or that the real one lacks, and can choose the wrong order."], "caution": "Some of these results are doubtful; see the notes after them.", "values": {"surface_energy_J_per_m2": null, "work_function_eV": null}, "structure": {"cell": {"a": 8.3, "b": 3.01, "c": 5.669, "beta": 96.09}, "sites": [["Ni", "2e", 0, 0.2485, 0.25], ["Te", "2f", 0.5, 0.0022, 0.25], ["F", "4g", 0.112, 0.2522, 0.9365]], "relaxed_in": "r²SCAN+rVV10", "starting_structure": "a calculated one from the Alexandria database", "slab": {"atoms": 48, "thickness_A": 16.9, "surface_cell": {"a": 6.02, "b": 8.3, "gamma": 90.0}}}, "ground_state": {"method": "r²SCAN+rVV10", "program": "dft", "energy_above_hull_meV_per_atom": 169, "magnetic_order": "ferromagnetic", "kind_of_order_is_decided_in_this_method": false}, "notes_on_the_results": {"notes": ["More than 3.5 Å below the face, neighbouring atoms move 1.1 Å against each other as the slab relaxes, so it may no longer be a piece of this crystal. So its figures are unreliable, and none is given as a value.", "The remaining notes are on the crystal's structure and ground state.", "The crystal's relaxation began in space group R-3m with 4 atoms in the primitive cell, and didn't keep that symmetry.", "The magnetic order is undecided, since the lowest states are too close to rank with confidence."], "on_the_method": {"known_error": "None applies, since it gives no value."}}, "run_times": {"this_property": ["The learned potential PET-OMat, first guess at the structure, which DFT may not use (16 atoms): 8 s on 4 vCPUs (Intel Xeon).", "The learned potential PET-OMat, screening and relaxations of candidate slabs, 3 runs (at most 96 atoms): from 1.9 min (1 face) to 5.2 min (13 faces) on 16 vCPUs, summing to 9.5 min.", "r²SCAN+rVV10 relaxation in a fixed cell, 4 runs (spin-polarised, cell with vacuum): from 69 s (32 atoms, 42 k-points, 4 steps) to 16 min (80 atoms, 12 k-points, 15 steps) on 16 vCPUs (AMD EPYC), summing to 31 min.", "r²SCAN+rVV10 single point, 7 runs (spin-polarised): from 64 s (16 atoms, 720 k-points) to 5.3 min (80 atoms, 27 k-points, cell with vacuum) on 16 vCPUs, summing to 17 min.", "Together these used 15 vCPU-hours.", "These runs were for 4 cuts of its faces together."]}}